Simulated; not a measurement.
{"property": "adsorption energy", "adsorbate": "Sn(NMe2)4", "adsorbate_name": "tetrakis(dimethylamido)tin", "adsorbate_formula": "C8H24N4Sn", "surface": "bare TiN(100)", "series": ["Adsorption of the compounds M(NMe2)4 on bare TiN(100), changing the central atom M", "Adsorption of Sn(NMe2)4 on the metals, nitrides and oxides that meet in selective deposition, changing the surface"], "definition": "The energy of the slab with one adsorbate, less those of the relaxed clean slab and the free adsorbate, so that a negative one means binding. It has no zero-point, thermal or spin–orbit term.", "method": "Plane-wave PAW DFT, with a dipole correction and Gaussian smearing of 0.2 eV, extrapolated to none. r²SCAN+rVV10 relaxed the slabs at a cutoff of 570 eV with a shifted 2×2 mesh, and their energies are single points with a Γ-centred 3×3 mesh. rev-vdW-DF2 and vdW-DF2 each relaxed the lowest structure and its references again, with no search of its own (so a looser form may be lower in it) and with the slab scaled to its own lattice, at 510 eV (570 for vdW-DF2). The free adsorbate is in a box, at Γ with 0.01 eV of smearing, relaxed from a conformer that the learned potential OrbMol chose. The DFT code's cutoffs are the middle of a smooth edge, and its single points have its search for lower electronic states. The slab's runs have no spin.", "slab": "The slab was cut from the bulk crystal, with 4 atomic layers. The lowest 2 are held at the bulk's places. Its cell has 52 Ti and 52 N, and one adsorbate on one side, which is 0.86 per nm².", "search": "The learned potential PET-MAD with D3 and another learned potential proposed poses from 240 starts and 48 further moves. DFT took a few steps in 18 trials, and went on to relax 6. The search was for the whole molecule, and didn't look for its reactions, whose products may lie much lower. Starts were put in contact, so a barrier may lie between the gas and a structure here.", "known_errors": "Against 5 measured energies of small molecules on RuO₂, IrO₂ and TiN, r²SCAN+rVV10 failed our check. It missed them by 0.47 eV on average (41% of their mean), mostly binding too strongly. The other methods' errors in the energies were 31% in rev-vdW-DF2, 17% in vdW-DF2 and 36% in RPBE. None of those adsorbates had Sn. Against the RPA on its own structures, on Cu, Ru, Mo and TiN, r²SCAN+rVV10 bound molecules more strongly by 0.42 eV on average (44%, in 38 cases), and atoms and radicals by 0.45 eV (12%, in 17). rev-vdW-DF2 did so by 21% and 13%. In 70 random cases, two searches that were at least as thorough as this one differed by over 0.05 eV in five (by up to 1.2 eV, or about 50%), and in a sixth only one of them found a minimum with the molecule whole. So a lower structure is missed in a few per cent or more. In 25 cases, 1.3 to 2 times the area moved the energy by 0.02 eV on average (1%), and 0.19 at most. On ten metallic faces two more held layers moved CO's and O's energies by 0.06 eV on average (2%), and by 0.13 at most. ", "adsorption_energy_eV": {"r²SCAN+rVV10": -1.44, "rev-vdW-DF2": -1.13, "vdW-DF2": null}, "why_null": {"vdW-DF2": "It didn't keep this form in that functional. It is split into C6H18N3Sn (bonded to the surface's Ti) and C2H6N (bonded to the surface's Ti). Within the adsorbate 1 Sn–N bond opened."}, "agreement": "The 2 functionals agree on the sign. They span 0.31 eV, or 22% of r²SCAN+rVV10's value.", "lower_product_from_another_start": {"about": "So in r²SCAN+rVV10 the whole adsorbate is at best metastable. The barrier to this wasn't calculated and may be high, and other products may lie lower.", "binding": "It is split into C6H18N3Sn (bonded to the surface's Ti) and C2H6N (bonded to the surface's Ti). Within the adsorbate 1 Sn–N bond opened.", "energy_from_the_same_zero_eV": {"r²SCAN+rVV10": -4.68, "rev-vdW-DF2": -4.19, "vdW-DF2": -4.26}}, "log10_of_the_desorption_rate_per_s": {"about": "Only an estimate, which takes the binding energy for the barrier. Its prefactor of 1e16 per second is assumed, and could be off by two or three powers of ten. Each 0.1 eV of error in the energy is about another, and r²SCAN+rVV10 mostly binds too strongly, so the true rate is probably higher, and may lie outside the range. A reaction may come first.", "150 °C": {"r²SCAN+rVV10": -1, "range_over_the_functionals": [-1, 3]}, "300 °C": {"r²SCAN+rVV10": 3, "range_over_the_functionals": [3, 6]}}, "in_r²SCAN+rVV10": {"geometry": {"about": "A bond here is a distance within 0.4 Å of the sum of two covalent radii, or 0.3 Å with H.", "binding": "1 of its N is bonded to 1 Ti of the surface.", "bonds_to_the_surface": {"adsorbate N (which had bonds to 2 C and 1 Sn) to surface Ti (which had 5 N among its neighbours)": {"ang": [2.53], "bond_index_ICOBI": [0.23]}}, "height_of_its_lowest_N_over_the_outermost_N_and_Ti_ang": 2.53, "its_most_changed_bonds_free_and_adsorbed_ang": {"Sn–N": [[2.033, 2.117], [2.033, 2.023], [2.033, 2.03], [2.033, 2.03]], "C–N": [[1.451, 1.48], [1.451, 1.48], [1.451, 1.442], [1.451, 1.442]]}, "angles_free_and_adsorbed_deg": {"at its bonded N": [[112.0, 118.1, 118.2], [104.5, 104.6, 106.6]]}, "largest_move_in_the_slab_but_for_H_ang": {"Ti": 0.12}, "shortest_distance_to_its_periodic_images_ang": 3.82}, "parts_of_the_energy_eV": {"straining_the_slab": 0.13, "straining_the_adsorbate": 0.32, "between_its_periodic_images_without_the_slab": -0.03, "joining_the_two_in_those_shapes": -1.86}, "rVV10's_term_within_the_whole_eV": -0.89, "bader_charges_e": {"net_on_the_adsorbate's_atoms": -0.1, "at_its_closest_bonds_before_and_after": {"adsorbate N (which had bonds to 2 C and 1 Sn)": [-1.23, -1.16], "surface Ti (which had 5 N among its neighbours)": [1.84, 1.89]}}, "dipole_of_the_free_adsorbate_debye": 0.0, "work_function_clean_and_covered_eV": [2.78, 2.27], "d_band_centre_of_the_clean_site_from_the_fermi_level_eV": {"Ti": 0.83}, "structure": {"about": "In Å, from the slab's nearest atom, with z along the outward normal.", "cell_ang": [[10.77, 0.0, 0.0], [0.0, 10.77, 0.0], [0.0, 0.0, 30.0]], "adsorbate": ["Sn -2.27 0.57 4.00", "C -3.70 1.49 6.53", "N -2.43 1.30 5.88", "C -1.34 2.00 6.53", "H -3.99 2.55 6.59", "H -3.67 1.11 7.56", "H -4.48 0.95 6.00", "H -0.40 1.83 6.00", "H -1.21 1.63 7.57", "H -1.51 3.08 6.60", "C 0.53 0.04 2.90", "N -0.31 0.02 4.07", "C 0.03 -1.05 4.99", "H 0.25 0.88 2.25", "H 0.50 -0.90 2.33", "H 1.58 0.21 3.18", "H 1.08 -0.94 5.31", "H -0.60 -1.01 5.88", "H -0.07 -2.05 4.54", "C -3.90 2.68 2.95", "N -2.58 2.12 2.60", "C -1.58 3.15 2.95", "H -4.06 3.61 2.38", "H -4.70 1.98 2.71", "H -3.97 2.95 4.02", "H -1.79 4.06 2.38", "H -0.57 2.81 2.71", "H -1.62 3.42 4.01", "C -3.71 -1.86 4.94", "N -3.84 -0.71 4.06", "C -4.64 -1.00 2.90", "H -3.14 -1.59 5.84", "H -3.21 -2.72 4.46", "H -4.70 -2.20 5.26", "H -4.72 -0.11 2.26", "H -5.67 -1.27 3.18", "H -4.25 -1.85 2.30"], "nearest_atoms_of_the_slab": ["Ti 0.00 0.00 0.00", "Ti -4.15 -0.83 0.00", "N -3.73 -2.90 0.12", "N 0.41 -2.07 0.13", "N -0.41 2.09 0.13", "Ti -2.49 1.68 0.11", "N -4.57 1.25 0.13", "N -2.91 3.75 0.10", "Ti -0.83 4.16 -0.02", "Ti -4.99 3.32 -0.02", "N 2.07 0.42 0.13", "N -6.22 -1.24 0.13", "Ti 1.66 2.50 -0.03", "Ti -6.64 0.83 -0.03", "N -1.25 6.22 0.14", "Ti -5.81 -3.31 -0.02", "N -5.39 5.39 0.14", "Ti 2.49 -1.65 -0.02", "Ti -3.32 5.81 -0.03", "N -2.07 -0.42 0.18", "Ti -1.66 -2.48 -0.01", "N 1.24 4.56 0.14", "N -7.05 2.91 0.14"]}}, "as_the_other_functionals_relaxed_it": {"rev-vdW-DF2": {"lattice_longer_by_percent": 0.1, "bond_from_its_N_to_Ti_ang": 2.54}}, "orbital_levels_from_the_vacuum_eV": {"about": "An empty level within 1.2 eV of the vacuum is left out.", "r²SCAN+rVV10": {"free_adsorbate": {"highest_filled": -4.72}}}, "runs_below": "They are those on the slab with its adsorbate, and any that ran out of memory. The references' had like inputs, and are left out with their warnings. The first steps were stopped after six on purpose, which the DFT code can call a failure.", "run_times": ["run in the DFT code that needed more memory: 44 s on 8 vCPUs (AMD EPYC).", "relaxations with a learned potential, and not DFT (141 atoms): 99 s on one shared H100.", "search for poses with the learned potential PET-MAD-S 1.6.0 and D3 (141 atoms): 1,863 s on 16 vCPUs (AMD EPYC).", "r²SCAN+rVV10 first steps from several poses in the DFT code, 5 runs (141 atoms): 738 to 1,632 s each on 8 vCPUs (AMD EPYC).", "r²SCAN+rVV10 relaxation, 6 runs (141 atoms): 370 to 4,122 s each on 8 vCPUs (AMD EPYC, Intel Xeon).", "r²SCAN+rVV10 single point, 2 runs (141 atoms): 321 to 550 s each on 16 vCPUs (AMD EPYC).", "rev-vdW-DF2 relaxation, 2 runs (141 atoms): 183 to 560 s each on 8 vCPUs (AMD EPYC).", "rev-vdW-DF2 single point, 2 runs (141 atoms): 84 to 85 s each on 16 vCPUs (AMD EPYC).", "vdW-DF2 relaxation, 2 runs (141 atoms): 645 to 2,522 s each on 8 vCPUs (AMD EPYC).", "vdW-DF2 single point, 2 runs (141 atoms): 104 to 266 s each on 16 vCPUs (Intel Xeon)."]}